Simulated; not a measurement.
{"formula": "Sc6BTe5", "space_group": "C2/m", "property": "magnetic moments under pressure", "method": {"name": "r²SCAN, from cells of slightly less and more volume with the shape and atoms relaxed, at 0 K", "program": "dft", "known_error": "In our tests of r²SCAN on three strongly magnetic metals, the net moment's fall with pressure was within 12% of the measured one in two of them, but three times too small in YFe₂, and in 29 crystals whose d ln m/d ln V was 1 or more, another meta-GGA found no magnetic order in half, and typically differed by a factor of two in the rest."}, "notes": ["The values leave out spin–orbit coupling."], "caution": "The crystal's structure or ground state is in some doubt; see the notes after the results.", "structure": {"cell": {"a": 7.108, "b": 12.303, "c": 7.024, "beta": 109.46}, "sites": [["Sc", "4i", 0.2011, 0, 0.78], ["Sc", "8j", 0.2072, 0.1375, 0.2113], ["B", "2a", 0, 0, 0], ["Te", "2d", 0, 0.5, 0.5], ["Te", "4g", 0, 0.3348, 0], ["Te", "4h", 0, 0.1766, 0.5]], "relaxed_in": "r²SCAN", "starting_structure": "a guess, made by putting other elements into another crystal's structure, and relaxing or resizing it with learned potentials"}, "values": {"log_moment_slope_with_log_volume": 2.77, "hydrostatic_bulk_modulus_GPa": 59.8}, "ground_state": {"method": "r²SCAN", "program": "dft", "energy_above_hull_meV_per_atom": 0, "magnetic_order": "antiferromagnetic"}, "notes_on_the_results": {"notes": ["With 2% less and more volume (steps of 0.02 in ln V), and the shape and atoms relaxed, in the same magnetic order, the pressure changes by +1.24 and −1.15 GPa, which is a bulk modulus of 59.8 GPa. Each 1% of volume changes a by 0.31%, b by 0.37% and c by 0.31%, and the angles too.", "The integral of the spin density's size, which is 0.22 μB per atom, changes by −6.90% when squeezed and by +4.19% when stretched, so d ln m/d ln V is 2.77.", "The remaining notes are on the crystal's structure and ground state.", "DFT often gives a metal weak moments that the real one lacks, so this one's may not be real."]}, "run_times": {"this_property": ["r²SCAN relaxation in a fixed cell, 7 runs (24 atoms, 144 k-points, spin-polarised): from 59 s (2 steps) to 3.1 min (4 steps) on 16 vCPUs, summing to 13 min."]}}